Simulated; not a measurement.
{"formula": "HfIrAl5", "space_group": "P4/mmm", "property": "relaxed structure and formation energy", "method": {"name": "r²SCAN", "program": "dft", "known_error": "On alloys and other crystals with few anions or none in our tests, it missed measured formation enthalpies by 0.05 eV per atom and volumes by 1.5% on average. Its competing phases and elements may have used any of our builds. Put on one zero, their energies agreed within 0.13 meV per atom in nine of ten, but about one magnetic run in fifty ended in another state."}, "notes": ["A learned potential took the relaxation's first steps, and DFT finished it. No distortion of lower symmetry was looked for, except any that an order of spins or orbitals brings, so the crystal may be unstable against one.", "The values with spin–orbit coupling rest on a further run, with no atom moved. All the others leave it out.", "The hull is built from a list of measured and predicted phases of these elements, in the same method. Most of those were relaxed by a learned potential and then loosely by DFT, which in a few left the potential's cell as it was.", "In our tests the cohesive energies of 22 transition metals missed by 0.4 eV per atom on average, and a compound carries its elements' errors in proportion.", "The states at the Fermi level are averaged over about 0.1 eV.", "A label such as Al1 counts that element's sites, in the structure's order.", "The formation energy is relative to hcp Hf, fcc Ir and fcc Al.", "Our list of phases has no other structure of this formula, so none was compared."], "structure": {"cell": {"a": 4.186, "c": 6.714}, "sites": [["Hf", "1a", 0, 0, 0], ["Ir", "1b", 0, 0, 0.5], ["Al", "1c", 0.5, 0.5, 0], ["Al", "4i", 0, 0.5, 0.2966]], "relaxed_in": "r²SCAN", "before_relaxation": {"source": "a calculated one from the Alexandria database", "space_group": "P4/mmm", "cell": {"a": 4.214, "c": 6.735}, "sites": [["Hf", "1a", 0, 0, 0], ["Ir", "1b", 0, 0, 0.5], ["Al", "1c", 0.5, 0.5, 0], ["Al", "4i", 0, 0.5, 0.2949]]}}, "values": {"formation_energy_eV_per_atom": -0.626, "energy_above_hull_meV_per_atom": 29, "cohesive_energy_eV_per_atom": 5.12, "band_gap_eV": 0.0, "states_at_fermi_level_per_eV_per_atom": 0.32, "unenhanced_sommerfeld_coefficient_mJ_per_K2_per_mol_of_atoms": 0.76, "density_g_per_cm3": 7.14, "volume_Å3_per_atom": 16.81, "magnetic_order": "none", "formation_energy_with_spin_orbit_eV_per_atom": -0.618, "band_gap_with_spin_orbit_eV": 0.0, "states_at_fermi_level_with_spin_orbit_per_eV_per_atom": 0.33, "dimensions_of_bonding": 3, "is_polar": false, "nearest_neighbours_Å": {"Ir–Al": 2.5, "Al–Al": 2.73, "Hf–Al": 2.89}, "neighbours": {"Hf": "12 Al (8 at 2.89 and 4 at 2.96 Å) and 2 Ir at 3.36 Å", "Ir": "8 Al at 2.50 Å and 2 Hf at 3.36 Å", "Al1": "8 Al at 2.89 Å and 4 Hf at 2.96 Å [cuboctahedron]", "Al2": "2 Ir at 2.50 Å, 7 Al (1 at 2.73, 2 at 2.89 and 4 at 2.96 Å) and 2 Hf at 2.89 Å"}, "lowest_mixture_of_other_formulas": [{"formula": "HfAl3", "space_group": "I4/mmm", "share_of_atoms": 0.381, "formation_energy_eV_per_atom": -0.439, "structure_is_from": "the Materials Project"}, {"formula": "Hf2Ir3Al9", "space_group": "Cmcm", "share_of_atoms": 0.333, "formation_energy_eV_per_atom": -0.829, "structure_is_by_analogy": true}, {"formula": "IrAl3", "space_group": "P6_3/mmc", "share_of_atoms": 0.286, "formation_energy_eV_per_atom": -0.742, "structure_is_from": "the Materials Project"}], "energy_above_that_mixture_meV_per_atom": 29}, "notes_on_the_results": {"notes": ["The relaxed crystal is itself among the listed phases, one from Alexandria.", "No lower state came from starting with parallel or opposed spins."]}, "run_times": {"relaxation_and_ground_state": ["The learned potential PET-MAD, first guess at the structure, which DFT may not use (7 atoms): 13 s on 4 vCPUs (AMD EPYC).", "r²SCAN single point, 10 runs: from 6 s (7 atoms, 294 k-points, light settings) to 20 s (14 atoms, 144 k-points, spin-polarised, light settings) on 4 vCPUs (AMD EPYC), summing to 2.0 min.", "r²SCAN relaxation (7 atoms, 384 k-points, 5 steps): 16 s on 4 vCPUs (AMD EPYC).", "r²SCAN single point with band energies (7 atoms, 384 k-points, bands at 186 k-points): 13 s on 4 vCPUs (AMD EPYC).", "r²SCAN single point with density of states (7 atoms, 245 k-points, 1,960-point k-mesh for the density of states): 8 s on 4 vCPUs (AMD EPYC).", "r²SCAN+SOC single point with density of states (7 atoms, 245 k-points, 1,960-point k-mesh for the density of states): 9 s on 16 vCPUs (AMD EPYC).", "Together these used 14 vCPU-minutes."]}}